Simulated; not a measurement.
{"formula": "CrAu5", "space_group": "Cm", "property": "plasma frequency and Fermi velocity", "method": {"name": "r²SCAN", "program": "The DFT code and BoltzTraP2 26.3.1", "known_error": "In our tests on 28 metals, its plasma frequencies missed the measured ones by 13% in the median and were mostly too high, most of all in the magnets Fe and FeSn, at 1.7 and 2.6 times the measured."}, "notes": ["BoltzTraP2 interpolated the bands from 12904 irreducible k-points. The sums over the Fermi surface are at 300 K, without spin–orbit coupling, averaged over magnetic domains. The plasma frequency is Drude's, unscreened. All electrons are taken to have one mean free path λ, which isn't calculated. Correlations that make electrons heavier are left out.", "These are the figures of the magnetic order that is given, and can change much with that order.", "The remaining notes are on the crystal's structure and ground state.", "r²SCAN puts the magnetic metals Cr, Fe and Co too low in energy beside many of their compounds, so one that has been made can seem unstable, most of all where that element is among its competing phases.", "r²SCAN can give a metal moments that are too large, or that the real one lacks, and can choose the wrong order."], "caution": "The crystal's structure or ground state is in some doubt; see the notes after the results.", "structure": {"cell": {"a": 10.825, "b": 2.909, "c": 6.874, "beta": 106.95}, "sites": [["Cr", "2a", 0, 0, 0], ["Au", "2a", 0.049, 0, 0.605], ["Au", "2a", 0.3361, 0, 0.6766], ["Au", "2a", 0.3867, 0, 0.2612], ["Au", "2a", 0.6634, 0, 0.3279], ["Au", "2a", 0.7133, 0, 0.9374]], "relaxed_in": "r²SCAN", "starting_structure": "a calculated one from the Alexandria database"}, "values": {"plasma_frequency_eV": 5.21, "rms_fermi_velocity_1e5_m_per_s": 7.5, "resistivity_times_mean_free_path_1e-16_ohm_m2": 14.4, "lowest_plasma_frequency_eV": 4.94, "highest_plasma_frequency_eV": 5.41, "resistivity_times_mean_free_path_along_best_axis_1e-16_ohm_m2": 13.4, "resistivity_times_mean_free_path_along_worst_axis_1e-16_ohm_m2": 15.7}, "ground_state": {"method": "r²SCAN", "program": "dft", "energy_above_hull_meV_per_atom": 42, "magnetic_order": "antiferromagnetic"}, "notes_on_the_results": {"notes": ["The plasma frequency is 5.41 eV along b, 5.28 at 12° from c and 4.94 at 12° from the normal to the bc plane, with a root mean square of 5.21. On their own k-mesh, these sums have 0.32 states per eV and atom at the Fermi level.", "The resistivity times λ is 13.4 × 10⁻¹⁶ Ω m² at 21° from c, 14.3 along b and 15.7 along [101], with a harmonic mean of 14.4.", "The remaining notes are on the crystal's structure and ground state.", "Started from a learned potential's guess instead, DFT relaxes the crystal into another form, with space group C2/m and 17.19 Å³ per atom, which is 32 meV per atom lower, and which the energy above the hull doesn't count.", "Another structure of this formula, one from Alexandria in space group Cmmm, lies 26 meV per atom below the crystal.", "In its magnetic order, a distortion strains the crystal by up to 0.2% and shifts atoms by up to 0.01 Å, which is averaged out in the structure that is given."]}, "run_times": {"this_property": ["r²SCAN single point with band energies, 50 runs (12 atoms, 486 k-points, spin-polarised): from 46 s (bands at 212 k-points) to 5.2 min (bands at 445 k-points) on 16 vCPUs, summing to 2.2 h.", "BoltzTraP2, band interpolation and Boltzmann transport, 3 runs (12 atoms, 14 bands): from 11 s (212 irreducible k-points) to 25 s (1,497 irreducible k-points) on 4 vCPUs (AMD EPYC), summing to 53 s.", "BoltzTraP2, band interpolation and Boltzmann transport, 2 runs (12 atoms, 14 bands): 61 s (4,418 irreducible k-points) and 8.9 min (12,904 irreducible k-points) on 32 vCPUs.", "Together these used 41 vCPU-hours."]}}